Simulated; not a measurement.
{"formula": "Hg3Se2Br2", "space_group": "C2/m", "property": "relaxed structure and ground state", "method": {"name": "vdW-DF2", "program": "VASP 6.6.1", "in_general": "The crystal is relaxed with density functional theory in VASP, a plane-wave PAW code, using vdW-DF2, a nonlocal van der Waals functional, with spin. DFT starts from a learned potential's guess (PET-MAD or PET-OMat) where that lies near the starting structure, and from the starting structure too where the guess goes far. A few collinear magnetic orders are tried wherever a moment survives, and the relaxation keeps the starting symmetry unless such an order lowers it. All this is at 0 K, for perfectly ordered crystals, without zero-point energy, spin–orbit coupling or a Hubbard U. VASP gives the energies, forces and stresses, and our own optimiser moves the atoms and the cell, with the stress corrected for the finite cutoff."}, "values": {"volume_Å3_per_atom": 33.67, "density_g_per_cm3": 6.48, "formation_energy_eV_per_atom": -0.221, "band_gap_eV": 0.9, "least_direct_gap_eV": 0.98, "magnetic_order": "none"}, "structure": {"cell": {"a": 18.75, "b": 9.83, "c": 10.229, "beta": 90.59}, "sites": [["Hg", "4e", 0.25, 0.25, 0], ["Hg", "4g", 0, 0.2254, 0], ["Hg", "4i", 0.2248, 0, 0.2916], ["Hg", "4i", 0.4685, 0, 0.7354], ["Hg", "8j", 0.1229, 0.2307, 0.6961], ["Se", "8j", 0.0168, 0.2336, 0.2566], ["Se", "8j", 0.237, 0.2661, 0.2573], ["Br", "4i", 0.1123, 0, 0.4997], ["Br", "4i", 0.1273, 0, 0.9825], ["Br", "4i", 0.3714, 0, 0.4834], ["Br", "4i", 0.3755, 0, 0.0109]], "relaxed_in": "vdW-DF2", "starting_structure": "a measured one from the Crystallography Open Database", "before_relaxation": {"space_group": "C2/m", "cell": {"a": 17.529, "b": 9.408, "c": 9.775, "beta": 90.49}, "sites": [["Hg", "4e", 0.25, 0.25, 0], ["Hg", "4g", 0, 0.2354, 0], ["Hg", "4i", 0.227, 0, 0.2855], ["Hg", "4i", 0.4751, 0, 0.7295], ["Hg", "8j", 0.124, 0.2236, 0.7012], ["Se", "8j", 0.0182, 0.2355, 0.2549], ["Se", "8j", 0.2347, 0.264, 0.254], ["Br", "4i", 0.1176, 0, 0.51], ["Br", "4i", 0.1259, 0, 0.9776], ["Br", "4i", 0.3757, 0, 0.4783], ["Br", "4i", 0.3769, 0, 0.025]]}}, "measured": ["Measured at an unlisted temperature: a = 17.529 Å, b = 9.408 Å, c = 9.775 Å and β = 90.49° (Journal of Alloys and Compounds 365, 121, 2004; COD 1532891). The relaxed volume is 16.9% larger. In the measured cell, the relaxed fractional coordinates put every atom within 0.14 Å of its measured place."], "notes_on_the_results": {"notes": ["Relaxed Hg₃Se₂Br₂: space group C2/m, 28 atoms in the primitive cell, 33.67 Å³ per atom, 6.48 g/cm³", "Neighbours: Hg1 and Hg2 have 2 Se at 2.64 to 2.65 Å (177 to 180° apart) and 4 Br at 3.26 to 3.57 Å. Hg3 has 2 Se at 2.65 Å (162° apart) and 3 Br (1 at 3.01, 1 at 3.36 and 1 at 3.64 Å) [1 more Br at 4.05 Å]. Hg4 has 2 Se at 2.63 Å (168° apart), 4 Br (2 at 3.14 to 3.33 and 2 at 3.76 to 3.89 Å) and 4 Hg (2 at 3.86 and 2 at 3.95 Å). Hg5 has 2 Se at 2.66 and 2.67 Å (159° apart) and 3 Br (1 at 3.04, 1 at 3.22 and 1 at 3.71 Å) [1 more Br at 4.00 Å]. Se1 and Se2 have 3 Hg at 2.63 to 2.67 Å. Br1 has 3 Hg (1 at 3.01 and 2 at 3.04 Å). Br2 has 7 Hg at 3.26 to 3.71 Å. Br3 has 5 Hg at 3.14 to 3.76 Å. Br4 has 9 Hg at 3.33 to 4.05 Å.", "Formation energy: −0.221 eV per atom, from fcc Hg (space group Fm-3m, not its usual form), trigonal Se (space group P3_121) and solid Br₂ (space group Cmce).", "Magnetism: no moments survive from a start with parallel spins.", "Band gap (vdW-DF2): 0.90 eV, indirect, from the zone-boundary point k = (1, 0, 0) to Γ. The least direct gap is 0.98 eV, at Γ. Here k is in the reciprocal axes of the conventional cell."]}, "run_times": {"this_calculation": ["VASP, vdW-DF2 single point, 2 runs (28 atoms): 3.6 min (6 k-points, spin-polarised, light settings) and 12 min (48 k-points) on 32 vCPUs.", "The learned potential PET-OMat, finite-difference Hessian to precondition DFT's relaxation, 3 runs (28 atoms): 10 to 13 s each on 4 vCPUs (AMD EPYC), summing to 36 s.", "VASP, vdW-DF2 relaxation, 3 runs (28 atoms): from 24 min (6 k-points, 9 steps) to 43 min (18 k-points, 9 steps) on 32 vCPUs, summing to 99 min.", "VASP, vdW-DF2 single point with band energies (28 atoms, 3×3×3 k-mesh, bands at 83 k-points): 25 min on 32 vCPUs (Intel Xeon).", "Together these used 74 vCPU-hours."]}}